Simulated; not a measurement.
{"material": "amorphous Hf₂Ta₂O₉ on GaN", "family": "amorphous insulators on GaN and silicon carbide", "design": {"channel": "GaN", "host": "Hf", "guest": "Ta", "share": 0.5, "nitrogen": 0}, "what": "one periodic stack of amorphous Hf₂Ta₂O₉ and GaN(0001), with two interfaces", "formula": "Ga120Hf16Ta16H18N120O81", "method": "Quenched from the melt with the learned potential PET-MAD, and partly relaxed in r²SCAN with the channel's inner planes held. The barriers use this stack's line-up, HSE06 edges for the channel, and dielectric-dependent PBE0 edges for the vibrating glass. The channel is two mirrored halves, whose backs are capped with hydrogen and face each other across a gap.", "check_against_measurements": {"summary": "Barriers for holes were compared with 18 photoemission values from three groups, mostly of simple oxides on GaN. A change of insulator within one group's values was 0.63 eV off, against 1.03 eV for predicting no change, but among the metal oxides alone it was hardly better than predicting no change. Barriers for electrons failed the same check (1.6 eV off, no better than no change), and oxynitrides, the interface's own dipole and the other properties are unchecked.", "properties": {"barrier for holes": {"bar": "missed, with an error in a change of 0.63 eV, where 0.5 was allowed and predicting no change gives 1.03", "least_change_taken_as_resolved": "0.65 eV"}}, "failed": {"barrier for electrons": "an error in a change of 1.63 eV, against a bar of 0.50 and 1.60 for predicting no change"}}, "known_limit": "Against 12 measured cases on GaN and SiC, ten of this method's conduction edges were within about 0.8 eV, as often high as low. MgO's was about 3 eV too low, and that of an oxide of Al and Ti 1.5 eV too high. So a change in the barrier for electrons between insulators was no better than predicting none.", "caveats": ["By our own rule, a cell is partly crystallised if its cations' strongest Bragg peak is over half a perfect crystal's. Glassy ones have 0.15 to 0.4 of it, and some lie between.", "The hybrid's gaps of these glasses can miss those of real films by about 2 eV either way. Silica's is 9.9 eV against a measured 8.9 (Afanas'ev and Stesmans, 2000), and MgO's barriers on GaN are 2.3 eV for holes and 0.1 for electrons, against a measured 1.2 and 2.8 (Supardan and colleagues, 2019)."], "against_photoemission": "This very pair wasn't compared. In the check's HfO₂ on GaN, the barrier for holes is 0.31 eV above the median of 2 series of measurements (whose values span 1.3 eV). In the check's Ta₂O₅ on GaN, the insulator's conduction edge over the channel's valence edge is 0.78 eV above one group's measured value, and the barrier for holes is 0.44 eV above one group's measured value. This design may miss by another amount.", "quench_ps": 13.8, "partly_crystallised": false, "strongest_bragg_peak_of_the_cations": 0.308, "barriers_ev": {"electrons": 1.288, "holes": 1.434}, "r2scan_gap_at_one_k_point_ev": 2.291, "largest_force_left_ev_angstrom": 0.389, "structure_from_learned_potential": {"lattice_angstrom": [[9.567, 5.524, 0.0], [-9.567, 5.524, 0.0], [0.0, 0.0, 45.738]], "sites_fractional": [["Ga", 0.9985, 0.5011, 0.6118], ["Ga", 0.1579, 0.8315, 0.614], ["Ga", 0.9983, 0.0023, 0.6156], ["Ga", 0.1563, 0.3237, 0.6113], ["Ga", 0.3291, 0.6683, 0.6135], ["Ga", 0.3287, 0.1679, 0.616], ["Ga", 0.4964, 0.4992, 0.6141], ["Ga", 0.6616, 0.8349, 0.6129], ["Ga", 0.4981, 0.0035, 0.615], ["Ga", 0.6636, 0.3374, 0.6106], ["Ga", 0.8243, 0.668, 0.6127], ["Ga", 0.8299, 0.1699, 0.6133], ["N", 0.164, 0.6694, 0.5989], ["N", 0.3284, 0.9992, 0.6019], ["N", 0.1642, 0.1616, 0.5983], ["N", 0.3263, 0.4977, 0.6011], ["N", 0.4951, 0.8361, 0.5999], ["N", 0.4935, 0.3325, 0.5995], ["N", 0.6587, 0.6672, 0.5983], ["N", 0.8312, 0.0022, 0.6009], ["N", 0.6624, 0.1677, 0.5988], ["N", 0.8325, 0.5045, 0.5993], ["N", 0.9946, 0.834, 0.5997], ["N", 0.9944, 0.3341, 0.5979], ["Ga", 0.1666, 0.6675, 0.5565], ["Ga", 0.3328, 0.0002, 0.5579], ["Ga", 0.1665, 0.165, 0.5565], ["Ga", 0.3327, 0.4998, 0.5573], ["Ga", 0.4994, 0.8342, 0.557], ["Ga", 0.498, 0.3328, 0.5568], ["Ga", 0.6656, 0.6666, 0.5564], ["Ga", 0.834, 0.0005, 0.5574], ["Ga", 0.6661, 0.1661, 0.5565], ["Ga", 0.8338, 0.5011, 0.5564], ["Ga", 0.9996, 0.8339, 0.5571], ["Ga", 0.999, 0.3332, 0.556], ["N", 0.0, 0.5, 0.5427], ["N", 0.1667, 0.8333, 0.5427], ["N", 0.0, 0.0, 0.5427], ["N", 0.1667, 0.3333, 0.5427], ["N", 0.3333, 0.6667, 0.5427], ["N", 0.3333, 0.1667, 0.5427], ["N", 0.5, 0.5, 0.5427], ["N", 0.6667, 0.8333, 0.5427], ["N", 0.5, 0.0, 0.5427], ["N", 0.6667, 0.3333, 0.5427], ["N", 0.8333, 0.6667, 0.5427], ["N", 0.8333, 0.1667, 0.5427], ["Ga", 0.0, 0.5, 0.4999], ["Ga", 0.1667, 0.8333, 0.4999], ["Ga", 0.0, 0.0, 0.4999], ["Ga", 0.1667, 0.3333, 0.4999], ["Ga", 0.3333, 0.6667, 0.4999], ["Ga", 0.3333, 0.1667, 0.4999], ["Ga", 0.5, 0.5, 0.4999], ["Ga", 0.6667, 0.8333, 0.4999], ["Ga", 0.5, 0.0, 0.4999], ["Ga", 0.6667, 0.3333, 0.4999], ["Ga", 0.8333, 0.6667, 0.4999], ["Ga", 0.8333, 0.1667, 0.4999], ["N", 0.1667, 0.6667, 0.4859], ["N", 0.3333, 1.0, 0.4859], ["N", 0.1667, 0.1667, 0.4859], ["N", 0.3333, 0.5, 0.4859], ["N", 0.5, 0.8333, 0.4859], ["N", 0.5, 0.3333, 0.4859], ["N", 0.6667, 0.6667, 0.4859], ["N", 0.8333, 1.0, 0.4859], ["N", 0.6667, 0.1667, 0.4859], ["N", 0.8333, 0.5, 0.4859], ["N", 0.0, 0.8333, 0.4859], ["N", 1.0, 0.3333, 0.4859], ["Ga", 0.1667, 0.6667, 0.4431], ["Ga", 0.3333, 1.0, 0.4431], ["Ga", 0.1667, 0.1667, 0.4431], ["Ga", 0.3333, 0.5, 0.4431], ["Ga", 0.5, 0.8333, 0.4431], ["Ga", 0.5, 0.3333, 0.4431], ["Ga", 0.6667, 0.6667, 0.4431], ["Ga", 0.8333, 1.0, 0.4431], ["Ga", 0.6667, 0.1667, 0.4431], ["Ga", 0.8333, 0.5, 0.4431], ["Ga", 0.0, 0.8333, 0.4431], ["Ga", 1.0, 0.3333, 0.4431], ["N", 0.0, 0.5, 0.4291], ["N", 0.1667, 0.8333, 0.4291], ["N", 0.0, 0.0, 0.4291], ["N", 0.1667, 0.3333, 0.4291], ["N", 0.3333, 0.6667, 0.4291], ["N", 0.3333, 0.1667, 0.4291], ["N", 0.5, 0.5, 0.4291], ["N", 0.6667, 0.8333, 0.4291], ["N", 0.5, 0.0, 0.4291], ["N", 0.6667, 0.3333, 0.4291], ["N", 0.8333, 0.6667, 0.4291], ["N", 0.8333, 0.1667, 0.4291], ["Ga", 0.0, 0.5, 0.3863], ["Ga", 0.1667, 0.8333, 0.3863], ["Ga", 0.0, 0.0, 0.3863], ["Ga", 0.1667, 0.3333, 0.3863], ["Ga", 0.3333, 0.6667, 0.3863], ["Ga", 0.3333, 0.1667, 0.3863], ["Ga", 0.5, 0.5, 0.3863], ["Ga", 0.6667, 0.8333, 0.3863], ["Ga", 0.5, 0.0, 0.3863], ["Ga", 0.6667, 0.3333, 0.3863], ["Ga", 0.8333, 0.6667, 0.3863], ["Ga", 0.8333, 0.1667, 0.3863], ["N", 0.1667, 0.6667, 0.3723], ["N", 0.3333, 1.0, 0.3723], ["N", 0.1667, 0.1667, 0.3723], ["N", 0.3333, 0.5, 0.3723], ["N", 0.5, 0.8333, 0.3723], ["N", 0.5, 0.3333, 0.3723], ["N", 0.6667, 0.6667, 0.3723], ["N", 0.8333, 1.0, 0.3723], ["N", 0.6667, 0.1667, 0.3723], ["N", 0.8333, 0.5, 0.3723], ["N", 0.0, 0.8333, 0.3723], ["N", 1.0, 0.3333, 0.3723], ["H", 0.3333, 1.0, 0.35], ["H", 0.1667, 0.1667, 0.35], ["H", 0.3333, 0.5, 0.35], ["H", 0.5, 0.8333, 0.35], ["H", 0.6667, 0.6667, 0.35], ["H", 0.6667, 0.1667, 0.35], ["H", 0.8333, 0.5, 0.35], ["H", 0.0, 0.8333, 0.35], ["H", 1.0, 0.3333, 0.35], ["Ga", 0.0058, 0.5031, 0.001], ["Ga", 0.1702, 0.8361, 0.9992], ["Ga", 0.0064, 0.005, 0.0], ["Ga", 0.1704, 0.3375, 0.0005], ["Ga", 0.3409, 0.6742, 0.0004], ["Ga", 0.3376, 0.1697, 0.001], ["Ga", 0.5089, 0.5046, 0.9993], ["Ga", 0.6723, 0.8364, 0.0014], ["Ga", 0.507, 0.0031, 0.0019], ["Ga", 0.6714, 0.3363, 0.0001], ["Ga", 0.8384, 0.6737, 0.0017], ["Ga", 0.8393, 0.1721, 0.0008], ["N", 0.1717, 0.6714, 0.0138], ["N", 0.3376, 0.0016, 0.014], ["N", 0.1716, 0.1716, 0.0144], ["N", 0.3399, 0.5044, 0.0128], ["N", 0.507, 0.8384, 0.0157], ["N", 0.5045, 0.3356, 0.0142], ["N", 0.6712, 0.6707, 0.0152], ["N", 0.8396, 0.005, 0.0138], ["N", 0.6717, 0.1713, 0.0146], ["N", 0.8381, 0.5042, 0.0138], ["N", 0.0061, 0.8384, 0.0146], ["N", 0.0054, 0.337, 0.0152], ["Ga", 0.1675, 0.6677, 0.0565], ["Ga", 0.3335, 0.9998, 0.0566], ["Ga", 0.1671, 0.1672, 0.0568], ["Ga", 0.3345, 0.5006, 0.0561], ["Ga", 0.5009, 0.8339, 0.0574], ["Ga", 0.5007, 0.3337, 0.0566], ["Ga", 0.6669, 0.667, 0.0572], ["Ga", 0.8344, 0.0007, 0.0566], ["Ga", 0.6674, 0.1675, 0.057], ["Ga", 0.8339, 0.5003, 0.0567], ["Ga", 0.0012, 0.8343, 0.0569], ["Ga", 0.0008, 0.3336, 0.0572], ["N", 0.0, 0.5, 0.0708], ["N", 0.1667, 0.8333, 0.0708], ["N", 0.0, 0.0, 0.0708], ["N", 0.1667, 0.3333, 0.0708], ["N", 0.3333, 0.6667, 0.0708], ["N", 0.3333, 0.1667, 0.0708], ["N", 0.5, 0.5, 0.0708], ["N", 0.6667, 0.8333, 0.0708], ["N", 0.5, 0.0, 0.0708], ["N", 0.6667, 0.3333, 0.0708], ["N", 0.8333, 0.6667, 0.0708], ["N", 0.8333, 0.1667, 0.0708], ["Ga", 0.0, 0.5, 0.1136], ["Ga", 0.1667, 0.8333, 0.1136], ["Ga", 0.0, 0.0, 0.1136], ["Ga", 0.1667, 0.3333, 0.1136], ["Ga", 0.3333, 0.6667, 0.1136], ["Ga", 0.3333, 0.1667, 0.1136], ["Ga", 0.5, 0.5, 0.1136], ["Ga", 0.6667, 0.8333, 0.1136], ["Ga", 0.5, 0.0, 0.1136], ["Ga", 0.6667, 0.3333, 0.1136], ["Ga", 0.8333, 0.6667, 0.1136], ["Ga", 0.8333, 0.1667, 0.1136], ["N", 0.1667, 0.6667, 0.1276], ["N", 0.3333, 1.0, 0.1276], ["N", 0.1667, 0.1667, 0.1276], ["N", 0.3333, 0.5, 0.1276], ["N", 0.5, 0.8333, 0.1276], ["N", 0.5, 0.3333, 0.1276], ["N", 0.6667, 0.6667, 0.1276], ["N", 0.8333, 1.0, 0.1276], ["N", 0.6667, 0.1667, 0.1276], ["N", 0.8333, 0.5, 0.1276], ["N", 0.0, 0.8333, 0.1276], ["N", 1.0, 0.3333, 0.1276], ["Ga", 0.1667, 0.6667, 0.1704], ["Ga", 0.3333, 1.0, 0.1704], ["Ga", 0.1667, 0.1667, 0.1704], ["Ga", 0.3333, 0.5, 0.1704], ["Ga", 0.5, 0.8333, 0.1704], ["Ga", 0.5, 0.3333, 0.1704], ["Ga", 0.6667, 0.6667, 0.1704], ["Ga", 0.8333, 1.0, 0.1704], ["Ga", 0.6667, 0.1667, 0.1704], ["Ga", 0.8333, 0.5, 0.1704], ["Ga", 0.0, 0.8333, 0.1704], ["Ga", 1.0, 0.3333, 0.1704], ["N", 0.0, 0.5, 0.1843], ["N", 0.1667, 0.8333, 0.1843], ["N", 0.0, 0.0, 0.1843], ["N", 0.1667, 0.3333, 0.1843], ["N", 0.3333, 0.6667, 0.1843], ["N", 0.3333, 0.1667, 0.1843], ["N", 0.5, 0.5, 0.1843], ["N", 0.6667, 0.8333, 0.1843], ["N", 0.5, 0.0, 0.1843], ["N", 0.6667, 0.3333, 0.1843], ["N", 0.8333, 0.6667, 0.1843], ["N", 0.8333, 0.1667, 0.1843], ["Ga", 0.0, 0.5, 0.2271], ["Ga", 0.1667, 0.8333, 0.2271], ["Ga", 0.0, 0.0, 0.2271], ["Ga", 0.1667, 0.3333, 0.2271], ["Ga", 0.3333, 0.6667, 0.2271], ["Ga", 0.3333, 0.1667, 0.2271], ["Ga", 0.5, 0.5, 0.2271], ["Ga", 0.6667, 0.8333, 0.2271], ["Ga", 0.5, 0.0, 0.2271], ["Ga", 0.6667, 0.3333, 0.2271], ["Ga", 0.8333, 0.6667, 0.2271], ["Ga", 0.8333, 0.1667, 0.2271], ["N", 0.1667, 0.6667, 0.2411], ["N", 0.3333, 1.0, 0.2411], ["N", 0.1667, 0.1667, 0.2411], ["N", 0.3333, 0.5, 0.2411], ["N", 0.5, 0.8333, 0.2411], ["N", 0.5, 0.3333, 0.2411], ["N", 0.6667, 0.6667, 0.2411], ["N", 0.8333, 1.0, 0.2411], ["N", 0.6667, 0.1667, 0.2411], ["N", 0.8333, 0.5, 0.2411], ["N", 0.0, 0.8333, 0.2411], ["N", 1.0, 0.3333, 0.2411], ["H", 0.3333, 1.0, 0.2634], ["H", 0.1667, 0.1667, 0.2634], ["H", 0.3333, 0.5, 0.2634], ["H", 0.5, 0.8333, 0.2634], ["H", 0.6667, 0.6667, 0.2634], ["H", 0.6667, 0.1667, 0.2634], ["H", 0.8333, 0.5, 0.2634], ["H", 0.0, 0.8333, 0.2634], ["H", 1.0, 0.3333, 0.2634], ["O", 0.3631, 0.856, 0.915], ["O", 0.1532, 0.3221, 0.9596], ["Hf", 0.2925, 0.678, 0.8934], ["Hf", 0.1548, 0.1589, 0.6798], ["O", 0.4821, 0.4356, 0.7365], ["Hf", 0.3462, 0.012, 0.9343], ["O", 0.5564, 0.5101, 0.9612], ["O", 0.685, 0.0355, 0.7475], ["O", 0.8652, 0.8632, 0.8105], ["O", 0.3385, 0.3019, 0.9057], ["O", 0.5136, 0.3176, 0.847], ["Ta", 0.1686, 0.6705, 0.6765], ["O", 0.7144, 0.5474, 0.8045], ["O", 0.2684, 0.5583, 0.7532], ["O", 0.029, 0.4979, 0.652], ["O", 0.3786, 0.7205, 0.962], ["O", 0.7482, 0.4316, 0.7437], ["O", 0.1027, 0.9668, 0.7078], ["O", 0.6883, 0.3429, 0.9591], ["Ta", 0.216, 0.7488, 0.8334], ["O", 0.9171, 0.7503, 0.7599], ["O", 0.6834, 0.0185, 0.9164], ["O", 0.1827, 0.0073, 0.9144], ["O", 0.0244, 0.0937, 0.8497], ["O", 0.913, 0.9181, 0.9042], ["Hf", 0.9478, 0.8021, 0.6811], ["O", 0.838, 0.091, 0.7933], ["Hf", 0.325, 0.4695, 0.7223], ["Hf", 0.673, 0.7632, 0.8395], ["Ta", 0.8965, 0.0517, 0.8822], ["O", 0.5261, 0.1618, 0.9157], ["O", 0.2657, 0.3811, 0.8611], ["O", 0.1469, 0.4863, 0.907], ["Hf", 0.3772, 0.0569, 0.7897], ["O", 0.3056, 0.1777, 0.6555], ["O", 0.4749, 0.6387, 0.7036], ["O", 0.3128, 0.6876, 0.6538], ["O", 0.8143, 0.2012, 0.6533], ["Ta", 0.6387, 0.9993, 0.7884], ["Ta", 0.5301, 0.8366, 0.9374], ["O", 0.2229, 0.2229, 0.7269], ["O", 0.8417, 0.2021, 0.9612], ["O", 0.0897, 0.2949, 0.8066], ["Ta", 0.6574, 0.2113, 0.6734], ["O", 0.7754, 0.7608, 0.7026], ["Hf", 0.889, 0.1379, 0.7412], ["Hf", 0.2646, 0.7517, 0.7532], ["O", 0.007, 0.9774, 0.6561], ["O", 0.0963, 0.504, 0.7042], ["Hf", 0.0584, 0.4611, 0.7881], ["O", 0.6413, 0.8284, 0.6533], ["Hf", 0.9993, 0.8457, 0.9343], ["O", 0.6663, 0.3504, 0.6513], ["O", 0.6, 0.8326, 0.8065], ["O", 0.5232, 0.5872, 0.8544], ["Ta", 0.6197, 0.6821, 0.676], ["Ta", 0.9245, 0.4867, 0.7255], ["Hf", 0.7008, 0.5123, 0.9378], ["O", 0.2649, 0.7757, 0.7102], ["Ta", 0.4596, 0.41, 0.873], ["O", 0.5228, 0.0145, 0.9606], ["Hf", 0.6832, 0.3537, 0.8182], ["O", 0.6654, 0.837, 0.9614], ["O", 0.4758, 0.7006, 0.9083], ["O", 0.9689, 0.3363, 0.7518], ["O", 0.5172, 0.5191, 0.6539], ["O", 0.5251, 0.048, 0.6552], ["O", 0.9009, 0.6482, 0.9097], ["O", 0.8021, 0.451, 0.8565], ["O", 0.9627, 0.6353, 0.7003], ["O", 0.7263, 0.9267, 0.864], ["O", 0.8178, 0.7181, 0.8572], ["Hf", 0.0048, 0.326, 0.6763], ["O", 0.3281, 0.16, 0.9606], ["O", 0.0452, 0.596, 0.7571], ["O", 0.1699, 0.8529, 0.9587], ["O", 0.5336, 0.2775, 0.7843], ["O", 0.4388, 0.9183, 0.7736], ["O", 0.2193, 0.6725, 0.7969], ["O", 0.8002, 0.6834, 0.6521], ["O", 0.0136, 0.7026, 0.8251], ["O", 0.5962, 0.1213, 0.8103], ["O", 0.9959, 0.0481, 0.7584], ["O", 0.0167, 0.1878, 0.9146], ["O", 0.375, 0.1304, 0.7469], ["O", 0.3598, 0.7392, 0.8535], ["Ta", 0.1676, 0.047, 0.7449], ["Ta", 0.8835, 0.7097, 0.7969], ["O", 0.1985, 0.0923, 0.7917], ["O", 0.1241, 0.7077, 0.8736], ["O", 0.847, 0.3285, 0.9144], ["O", 0.2039, 0.8974, 0.7633], ["O", 0.2126, 0.371, 0.6872], ["Ta", 0.0924, 0.3362, 0.8478], ["Hf", 0.0127, 0.0751, 0.804], ["Hf", 0.1905, 0.1872, 0.933], ["O", 0.8692, 0.4009, 0.8019], ["O", 0.2971, 0.9372, 0.8263], ["O", 0.0285, 0.4899, 0.9615], ["O", 0.1042, 0.503, 0.8372], ["O", 0.1168, 0.7898, 0.6554], ["O", 0.0723, 0.2354, 0.6463], ["Ta", 0.5471, 0.3157, 0.7419], ["O", 0.9229, 0.2382, 0.8681], ["O", 0.6114, 0.4839, 0.8994], ["O", 0.5641, 0.2304, 0.7071], ["Ta", 0.9136, 0.6301, 0.8683], ["Ta", 0.0179, 0.3604, 0.9344], ["Ta", 0.6898, 0.1803, 0.9324], ["O", 0.8493, 0.6881, 0.9612], ["O", 0.0239, 0.006, 0.96], ["O", 0.9597, 0.1501, 0.7015], ["O", 0.8319, 0.3118, 0.7017]]}, "structure_after_r2scan": {"lattice_angstrom": [[9.567, 5.524, 0.0], [-9.567, 5.524, 0.0], [0.0, 0.0, 45.738]], "sites_fractional": [["Ga", 0.9992, 0.4993, 0.6125], ["Ga", 0.1583, 0.8299, 0.6141], ["Ga", 0.9988, 0.0018, 0.6153], ["Ga", 0.156, 0.324, 0.6125], ["Ga", 0.3288, 0.6675, 0.6141], ["Ga", 0.3286, 0.1682, 0.6155], ["Ga", 0.497, 0.4991, 0.6141], ["Ga", 0.6612, 0.834, 0.6126], ["Ga", 0.4985, 0.0036, 0.6147], ["Ga", 0.6639, 0.3366, 0.61], ["Ga", 0.8246, 0.6675, 0.6124], ["Ga", 0.8299, 0.1696, 0.6142], ["N", 0.1639, 0.668, 0.599], ["N", 0.3279, 0.9988, 0.6017], ["N", 0.1634, 0.1625, 0.5985], ["N", 0.3264, 0.4974, 0.6013], ["N", 0.4944, 0.8353, 0.5999], ["N", 0.494, 0.3326, 0.5992], ["N", 0.6592, 0.667, 0.5982], ["N", 0.8313, 0.0019, 0.601], ["N", 0.6636, 0.1675, 0.5985], ["N", 0.8339, 0.5044, 0.5993], ["N", 0.9953, 0.8337, 0.5997], ["N", 0.9944, 0.3326, 0.5983], ["Ga", 0.1665, 0.6673, 0.5567], ["Ga", 0.3326, 0.0001, 0.5579], ["Ga", 0.1664, 0.1656, 0.5567], ["Ga", 0.3324, 0.4996, 0.5576], ["Ga", 0.499, 0.8339, 0.5571], ["Ga", 0.498, 0.3329, 0.5567], ["Ga", 0.6656, 0.6666, 0.5563], ["Ga", 0.834, 0.0008, 0.5575], ["Ga", 0.6665, 0.1661, 0.5565], ["Ga", 0.8343, 0.5013, 0.5565], ["Ga", 0.9998, 0.834, 0.5571], ["Ga", 0.9991, 0.333, 0.5564], ["N", 0.0, 0.5, 0.5427], ["N", 0.1667, 0.8333, 0.5427], ["N", 0.0, 0.0, 0.5427], ["N", 0.1667, 0.3333, 0.5427], ["N", 0.3333, 0.6667, 0.5427], ["N", 0.3333, 0.1667, 0.5427], ["N", 0.5, 0.5, 0.5427], ["N", 0.6667, 0.8333, 0.5427], ["N", 0.5, 0.0, 0.5427], ["N", 0.6667, 0.3333, 0.5427], ["N", 0.8333, 0.6667, 0.5427], ["N", 0.8333, 0.1667, 0.5427], ["Ga", 0.0, 0.5, 0.4999], ["Ga", 0.1667, 0.8333, 0.4999], ["Ga", 0.0, 0.0, 0.4999], ["Ga", 0.1667, 0.3333, 0.4999], ["Ga", 0.3333, 0.6667, 0.4999], ["Ga", 0.3333, 0.1667, 0.4999], ["Ga", 0.5, 0.5, 0.4999], ["Ga", 0.6667, 0.8333, 0.4999], ["Ga", 0.5, 0.0, 0.4999], ["Ga", 0.6667, 0.3333, 0.4999], ["Ga", 0.8333, 0.6667, 0.4999], ["Ga", 0.8333, 0.1667, 0.4999], ["N", 0.1667, 0.6667, 0.4859], ["N", 0.3333, 1.0, 0.4859], ["N", 0.1667, 0.1667, 0.4859], ["N", 0.3333, 0.5, 0.4859], ["N", 0.5, 0.8333, 0.4859], ["N", 0.5, 0.3333, 0.4859], ["N", 0.6667, 0.6667, 0.4859], ["N", 0.8333, 1.0, 0.4859], ["N", 0.6667, 0.1667, 0.4859], ["N", 0.8333, 0.5, 0.4859], ["N", 0.0, 0.8333, 0.4859], ["N", 1.0, 0.3333, 0.4859], ["Ga", 0.1667, 0.6667, 0.4431], ["Ga", 0.3333, 1.0, 0.4431], ["Ga", 0.1667, 0.1667, 0.4431], ["Ga", 0.3333, 0.5, 0.4431], ["Ga", 0.5, 0.8333, 0.4431], ["Ga", 0.5, 0.3333, 0.4431], ["Ga", 0.6667, 0.6667, 0.4431], ["Ga", 0.8333, 1.0, 0.4431], ["Ga", 0.6667, 0.1667, 0.4431], ["Ga", 0.8333, 0.5, 0.4431], ["Ga", 0.0, 0.8333, 0.4431], ["Ga", 1.0, 0.3333, 0.4431], ["N", 0.0, 0.5, 0.4291], ["N", 0.1667, 0.8333, 0.4291], ["N", 0.0, 0.0, 0.4291], ["N", 0.1667, 0.3333, 0.4291], ["N", 0.3333, 0.6667, 0.4291], ["N", 0.3333, 0.1667, 0.4291], ["N", 0.5, 0.5, 0.4291], ["N", 0.6667, 0.8333, 0.4291], ["N", 0.5, 0.0, 0.4291], ["N", 0.6667, 0.3333, 0.4291], ["N", 0.8333, 0.6667, 0.4291], ["N", 0.8333, 0.1667, 0.4291], ["Ga", 0.0, 0.5, 0.3863], ["Ga", 0.1667, 0.8333, 0.3863], ["Ga", 0.0, 0.0, 0.3863], ["Ga", 0.1667, 0.3333, 0.3863], ["Ga", 0.3333, 0.6667, 0.3863], ["Ga", 0.3333, 0.1667, 0.3863], ["Ga", 0.5, 0.5, 0.3863], ["Ga", 0.6667, 0.8333, 0.3863], ["Ga", 0.5, 0.0, 0.3863], ["Ga", 0.6667, 0.3333, 0.3863], ["Ga", 0.8333, 0.6667, 0.3863], ["Ga", 0.8333, 0.1667, 0.3863], ["N", 0.1667, 0.6667, 0.3723], ["N", 0.3333, 1.0, 0.3723], ["N", 0.1667, 0.1667, 0.3723], ["N", 0.3333, 0.5, 0.3723], ["N", 0.5, 0.8333, 0.3723], ["N", 0.5, 0.3333, 0.3723], ["N", 0.6667, 0.6667, 0.3723], ["N", 0.8333, 1.0, 0.3723], ["N", 0.6667, 0.1667, 0.3723], ["N", 0.8333, 0.5, 0.3723], ["N", 0.0, 0.8333, 0.3723], ["N", 1.0, 0.3333, 0.3723], ["H", 0.3333, 1.0, 0.35], ["H", 0.1667, 0.1667, 0.35], ["H", 0.3333, 0.5, 0.35], ["H", 0.5, 0.8333, 0.35], ["H", 0.6667, 0.6667, 0.35], ["H", 0.6667, 0.1667, 0.35], ["H", 0.8333, 0.5, 0.35], ["H", 0.0, 0.8333, 0.35], ["H", 1.0, 0.3333, 0.35], ["Ga", 0.0052, 0.4991, 0.0002], ["Ga", 0.1692, 0.8324, 0.9985], ["Ga", 0.0059, 0.0007, 0.9994], ["Ga", 0.1696, 0.3328, 0.0002], ["Ga", 0.3397, 0.6695, 0.0008], ["Ga", 0.3372, 0.1658, 0.9998], ["Ga", 0.5087, 0.5013, 0.9989], ["Ga", 0.6726, 0.8339, 0.0011], ["Ga", 0.5071, 0.9997, 0.0012], ["Ga", 0.6706, 0.3326, 0.9995], ["Ga", 0.8374, 0.6703, 0.0012], ["Ga", 0.8387, 0.1682, 0.0004], ["N", 0.1708, 0.6676, 0.0135], ["N", 0.3379, 0.9983, 0.0133], ["N", 0.1716, 0.1675, 0.014], ["N", 0.3391, 0.5001, 0.0126], ["N", 0.5065, 0.8353, 0.0152], ["N", 0.504, 0.3318, 0.0136], ["N", 0.6706, 0.6679, 0.0149], ["N", 0.8398, 0.0021, 0.0136], ["N", 0.6713, 0.1681, 0.0141], ["N", 0.8373, 0.5005, 0.0132], ["N", 0.0057, 0.8348, 0.0143], ["N", 0.0045, 0.3331, 0.0148], ["Ga", 0.1671, 0.6673, 0.0564], ["Ga", 0.3335, 0.9995, 0.0563], ["Ga", 0.1671, 0.1667, 0.0566], ["Ga", 0.3343, 0.4998, 0.0562], ["Ga", 0.5009, 0.8338, 0.0573], ["Ga", 0.5004, 0.3331, 0.0564], ["Ga", 0.6668, 0.6667, 0.057], ["Ga", 0.8345, 0.0004, 0.0565], ["Ga", 0.6672, 0.1671, 0.0568], ["Ga", 0.8337, 0.4999, 0.0564], ["Ga", 0.0011, 0.8339, 0.0567], ["Ga", 0.0006, 0.3332, 0.057], ["N", 0.0, 0.5, 0.0708], ["N", 0.1667, 0.8333, 0.0708], ["N", 0.0, 0.0, 0.0708], ["N", 0.1667, 0.3333, 0.0708], ["N", 0.3333, 0.6667, 0.0708], ["N", 0.3333, 0.1667, 0.0708], ["N", 0.5, 0.5, 0.0708], ["N", 0.6667, 0.8333, 0.0708], ["N", 0.5, 0.0, 0.0708], ["N", 0.6667, 0.3333, 0.0708], ["N", 0.8333, 0.6667, 0.0708], ["N", 0.8333, 0.1667, 0.0708], ["Ga", 0.0, 0.5, 0.1136], ["Ga", 0.1667, 0.8333, 0.1136], ["Ga", 0.0, 0.0, 0.1136], ["Ga", 0.1667, 0.3333, 0.1136], ["Ga", 0.3333, 0.6667, 0.1136], ["Ga", 0.3333, 0.1667, 0.1136], ["Ga", 0.5, 0.5, 0.1136], ["Ga", 0.6667, 0.8333, 0.1136], ["Ga", 0.5, 0.0, 0.1136], ["Ga", 0.6667, 0.3333, 0.1136], ["Ga", 0.8333, 0.6667, 0.1136], ["Ga", 0.8333, 0.1667, 0.1136], ["N", 0.1667, 0.6667, 0.1276], ["N", 0.3333, 1.0, 0.1276], ["N", 0.1667, 0.1667, 0.1276], ["N", 0.3333, 0.5, 0.1276], ["N", 0.5, 0.8333, 0.1276], ["N", 0.5, 0.3333, 0.1276], ["N", 0.6667, 0.6667, 0.1276], ["N", 0.8333, 1.0, 0.1276], ["N", 0.6667, 0.1667, 0.1276], ["N", 0.8333, 0.5, 0.1276], ["N", 0.0, 0.8333, 0.1276], ["N", 1.0, 0.3333, 0.1276], ["Ga", 0.1667, 0.6667, 0.1704], ["Ga", 0.3333, 1.0, 0.1704], ["Ga", 0.1667, 0.1667, 0.1704], ["Ga", 0.3333, 0.5, 0.1704], ["Ga", 0.5, 0.8333, 0.1704], ["Ga", 0.5, 0.3333, 0.1704], ["Ga", 0.6667, 0.6667, 0.1704], ["Ga", 0.8333, 1.0, 0.1704], ["Ga", 0.6667, 0.1667, 0.1704], ["Ga", 0.8333, 0.5, 0.1704], ["Ga", 0.0, 0.8333, 0.1704], ["Ga", 1.0, 0.3333, 0.1704], ["N", 0.0, 0.5, 0.1843], ["N", 0.1667, 0.8333, 0.1843], ["N", 0.0, 0.0, 0.1843], ["N", 0.1667, 0.3333, 0.1843], ["N", 0.3333, 0.6667, 0.1843], ["N", 0.3333, 0.1667, 0.1843], ["N", 0.5, 0.5, 0.1843], ["N", 0.6667, 0.8333, 0.1843], ["N", 0.5, 0.0, 0.1843], ["N", 0.6667, 0.3333, 0.1843], ["N", 0.8333, 0.6667, 0.1843], ["N", 0.8333, 0.1667, 0.1843], ["Ga", 0.0, 0.5, 0.2271], ["Ga", 0.1667, 0.8333, 0.2271], ["Ga", 0.0, 0.0, 0.2271], ["Ga", 0.1667, 0.3333, 0.2271], ["Ga", 0.3333, 0.6667, 0.2271], ["Ga", 0.3333, 0.1667, 0.2271], ["Ga", 0.5, 0.5, 0.2271], ["Ga", 0.6667, 0.8333, 0.2271], ["Ga", 0.5, 0.0, 0.2271], ["Ga", 0.6667, 0.3333, 0.2271], ["Ga", 0.8333, 0.6667, 0.2271], ["Ga", 0.8333, 0.1667, 0.2271], ["N", 0.1667, 0.6667, 0.2411], ["N", 0.3333, 1.0, 0.2411], ["N", 0.1667, 0.1667, 0.2411], ["N", 0.3333, 0.5, 0.2411], ["N", 0.5, 0.8333, 0.2411], ["N", 0.5, 0.3333, 0.2411], ["N", 0.6667, 0.6667, 0.2411], ["N", 0.8333, 1.0, 0.2411], ["N", 0.6667, 0.1667, 0.2411], ["N", 0.8333, 0.5, 0.2411], ["N", 0.0, 0.8333, 0.2411], ["N", 1.0, 0.3333, 0.2411], ["H", 0.3333, 1.0, 0.2634], ["H", 0.1667, 0.1667, 0.2634], ["H", 0.3333, 0.5, 0.2634], ["H", 0.5, 0.8333, 0.2634], ["H", 0.6667, 0.6667, 0.2634], ["H", 0.6667, 0.1667, 0.2634], ["H", 0.8333, 0.5, 0.2634], ["H", 0.0, 0.8333, 0.2634], ["H", 1.0, 0.3333, 0.2634], ["O", 0.3652, 0.846, 0.9143], ["O", 0.1499, 0.3101, 0.9595], ["Hf", 0.2901, 0.6616, 0.8938], ["Hf", 0.1599, 0.1614, 0.6804], ["O", 0.5039, 0.4429, 0.7383], ["Hf", 0.3404, 0.9998, 0.9333], ["O", 0.5549, 0.5024, 0.9607], ["O", 0.6826, 0.013, 0.748], ["O", 0.8874, 0.813, 0.8027], ["O", 0.3311, 0.2885, 0.9048], ["O", 0.5049, 0.2951, 0.8471], ["Ta", 0.1626, 0.6644, 0.6773], ["O", 0.7018, 0.5409, 0.8081], ["O", 0.2685, 0.5436, 0.7536], ["O", 0.029, 0.4928, 0.6525], ["O", 0.3747, 0.7052, 0.9617], ["O", 0.7264, 0.3708, 0.7453], ["O", 0.1069, 0.9629, 0.7069], ["O", 0.6841, 0.331, 0.9577], ["Ta", 0.212, 0.728, 0.8337], ["O", 0.8552, 0.6273, 0.7521], ["O", 0.6962, 0.0135, 0.9117], ["O", 0.1776, 0.9938, 0.9132], ["O", 0.0215, 0.0781, 0.8467], ["O", 0.8994, 0.9057, 0.9051], ["Hf", 0.9482, 0.805, 0.6805], ["O", 0.8367, 0.0519, 0.7925], ["Hf", 0.3406, 0.4647, 0.7241], ["Hf", 0.6857, 0.7226, 0.8323], ["Ta", 0.8483, 0.0229, 0.8847], ["O", 0.525, 0.146, 0.9139], ["O", 0.2631, 0.3638, 0.8585], ["O", 0.1468, 0.472, 0.9078], ["Hf", 0.3804, 0.0432, 0.7914], ["O", 0.3057, 0.1815, 0.6548], ["O", 0.4766, 0.6354, 0.7037], ["O", 0.3064, 0.6816, 0.6542], ["O", 0.8144, 0.2, 0.6539], ["Ta", 0.6361, 0.9726, 0.7881], ["Ta", 0.5229, 0.8226, 0.9377], ["O", 0.2589, 0.2176, 0.7263], ["O", 0.8358, 0.1865, 0.9603], ["O", 0.085, 0.2648, 0.8037], ["Ta", 0.6544, 0.2137, 0.6732], ["O", 0.7797, 0.7707, 0.7019], ["Hf", 0.89, 0.1195, 0.744], ["Hf", 0.2647, 0.7342, 0.7535], ["O", 0.011, 0.9816, 0.6556], ["O", 0.0785, 0.5011, 0.7065], ["Hf", 0.0615, 0.4422, 0.7885], ["O", 0.6363, 0.8258, 0.6528], ["Hf", 0.9919, 0.8343, 0.9329], ["O", 0.6675, 0.3517, 0.6503], ["O", 0.6027, 0.8006, 0.8026], ["O", 0.5282, 0.5679, 0.852], ["Ta", 0.6211, 0.6838, 0.6759], ["Ta", 0.9107, 0.4943, 0.7275], ["Hf", 0.6985, 0.5046, 0.937], ["O", 0.2653, 0.7662, 0.7108], ["Ta", 0.4532, 0.3937, 0.8722], ["O", 0.5248, 0.0047, 0.9593], ["Hf", 0.6684, 0.3327, 0.8189], ["O", 0.666, 0.8353, 0.9609], ["O", 0.4772, 0.6896, 0.9087], ["O", 0.9568, 0.3141, 0.7545], ["O", 0.5191, 0.5203, 0.6537], ["O", 0.5262, 0.0501, 0.6541], ["O", 0.8986, 0.6341, 0.91], ["O", 0.7932, 0.4305, 0.8562], ["O", 0.9564, 0.635, 0.6991], ["O", 0.7319, 0.8932, 0.8574], ["O", 0.8307, 0.7092, 0.8582], ["Hf", 0.9988, 0.323, 0.6794], ["O", 0.3264, 0.1492, 0.9595], ["O", 0.0485, 0.5842, 0.7592], ["O", 0.1689, 0.843, 0.9579], ["O", 0.5178, 0.2626, 0.7865], ["O", 0.4349, 0.8972, 0.7752], ["O", 0.2207, 0.6515, 0.7978], ["O", 0.8001, 0.6867, 0.6515], ["O", 0.0132, 0.677, 0.8265], ["O", 0.6079, 0.1127, 0.8091], ["O", 0.011, 0.037, 0.7568], ["O", 0.015, 0.18, 0.9135], ["O", 0.3854, 0.0958, 0.7476], ["O", 0.3485, 0.7036, 0.8535], ["Ta", 0.1811, 0.0348, 0.7443], ["Ta", 0.882, 0.6342, 0.7913], ["O", 0.2071, 0.0757, 0.7912], ["O", 0.1225, 0.684, 0.8746], ["O", 0.8448, 0.3162, 0.9132], ["O", 0.1869, 0.8704, 0.7621], ["O", 0.2086, 0.3681, 0.6918], ["Ta", 0.0809, 0.2889, 0.8456], ["Hf", 0.0108, 0.0322, 0.8038], ["Hf", 0.1816, 0.1734, 0.9317], ["O", 0.8638, 0.439, 0.798], ["O", 0.2992, 0.9166, 0.8272], ["O", 0.0219, 0.4768, 0.961], ["O", 0.0758, 0.4527, 0.8342], ["O", 0.1164, 0.7862, 0.6551], ["O", 0.0791, 0.2451, 0.6483], ["Ta", 0.5341, 0.2948, 0.7418], ["O", 0.9024, 0.2016, 0.866], ["O", 0.6051, 0.4688, 0.8991], ["O", 0.5444, 0.2293, 0.7039], ["Ta", 0.9135, 0.6093, 0.8683], ["Ta", 0.0161, 0.3464, 0.9342], ["Ta", 0.6884, 0.1736, 0.9318], ["O", 0.8452, 0.6814, 0.9607], ["O", 0.0222, 0.9957, 0.9594], ["O", 0.9595, 0.1469, 0.7037], ["O", 0.8251, 0.324, 0.7006]]}, "definitions": "The barrier for holes is the channel's valence edge less the insulator's, and that for electrons is the insulator's conduction edge less the channel's. By our own rule, the glass's valence edge passes over one filled level for every 20 anions, which in oxides usually puts it 0.2 to 0.7 eV under the highest, and with nitrogen can put it further. Its conduction edge passes over up to as many empty levels that are spread over fewer than ten atoms.", "run_times": ["r²SCAN and HSE06 on the channel's crystal (4 atoms): 11 s on 16 vCPUs (Intel Xeon).", "melt, quench and vibrations of the glass with PET-MAD, 6 runs (104 atoms): 1,534 to 1,599 s each on 4 vCPUs (AMD EPYC).", "r²SCAN relaxation of the glass in the DFT code, 6 runs (104 atoms): 231 to 659 s each on 16 vCPUs (AMD EPYC, Intel Xeon).", "levels of the glass in the DFT code, once with HSE06 and twice with dielectric-dependent PBE0, 6 runs (104 atoms): 315 to 992 s each on 16 vCPUs (AMD EPYC, Intel Xeon).", "melt and quench of the insulator on the channel with PET-MAD, 10 runs (281 atoms): 698 to 1,864 s each on 16 vCPUs (AMD EPYC, Intel Xeon).", "r²SCAN relaxation of the stack in the DFT code, 10 runs (371 atoms): 415 to 706 s each on 16 vCPUs (AMD EPYC, Intel Xeon)."]}